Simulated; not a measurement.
{"step": "HCl* → Cl* + H*", "covered_by": "C*, 12 in the cell, or 8.9 a nm²", "face": "Mo₃Si(110)", "about": "Part of a network of reactions for the thermal atomic layer deposition of Mo3Si on itself. The slab was cut from the crystal at rev-vdW-DF2's lattice (a = 4.891 Å), and is 6.7 Å thick, with its lowest 44% of atoms held and Si outermost. In rev-vdW-DF2 it had the lowest surface energy of 15 endings of 5 low-index faces that aren't polar, each in its smallest cell, at chemical potentials midway between those of the film's equilibria with its two neighbouring solids. In rev-vdW-DF2's tests of this slab with Cl, CO and an adatom, a finer k-mesh than the energies' moved an energy of adsorption by up to 0.008 eV (0.5%), a wider cell (where the site was the same) by 0.005 eV (0.3%), and more held layers by 0.05 eV (3.1%), where the percentages are of those energies' mean size.", "method": "Plane-wave PAW DFT in our DFT code. rev-vdW-DF2 made the structures and vibrations, from starts that learned potentials proposed, and r²SCAN+rVV10, optB88-vdW and RPBE are single points on those structures. optB88-vdW is close kin to rev-vdW-DF2, so their agreement shows little. RPBE has no dispersion, so it binds large fragments too weakly, to the slab and to each other. A star marks what is adsorbed. Energies are electronic, with no zero-point energy unless they say so. PET-MAD ran with D3 dispersion. The slab is Mo48Si24, with its lowest 32 atoms held, in a cell of 1.35 nm² by 22.5 Å, with a dipole correction. Its k-mesh is 2×2 shifted for structures and 3×3 shifted for energies, which are extrapolated from a Gaussian smearing of 0.2 eV. Each energy had a search for lower electronic states. rev-vdW-DF2's also tested for a magnet, and the other methods have spin only where it found one. In a bond or a structure the slab's atoms are marked (s) and the layer's (l), and z is from the slab's highest atom under the layer alone. Atoms count as bonded within 1.22 times the sum of their covalent radii plus 0.1 Å, and hollows of different stacking aren't told apart. Wavenumbers are with the slab held still, so by the reduced mass the stretch of a bond to one of its atoms is too low, by up to about half where that atom is much the lighter. The layer is held still too, so the stretch of a heavy atom's bond to one of its light atoms can be several times too low. The layer's copies are spectators, and whatever the equation names is added to them. Every structure has that same count, which stay whole on the slab but are arranged anew, and its energy is taken against the layer alone, as its own search arranged it, which needn't be the lowest way. What is added can squeeze the spectators into the rest of a small cell, which can cost more than on a wide face at this coverage. Only a metal atom that is added, bare or in a complex, may bond to spectators, and not if one of its ligands is their like. Any other bond to one counts as another species, and so as another step. Whether such a layer would form, or last at a process's temperature, isn't tested here. Each reactant and product is at its lowest found, in a cell of its own with the whole layer.", "the_layer_alone_in_rev-vdW-DF2": {"copies_by_their_bonds": {"C to 2 Mo and 2 Si": 6, "C to 3 Mo and 1 Si": 2, "C to 4 Mo and 1 Si": 2, "C to 5 Mo and 1 Si": 2}, "copies_under_a_slab_atom": 4, "it_rebuilds_the_face": "It moves atoms of the slab by up to about 1.6 Å."}, "search": "The learned potential PET-MAD began 18 scans and 40 guesses with the bonds half made, tried tops in 80 further arrangements of the spectators, and refined the lowest. DFT tried 3 of its lowest paths, and a lower one may exist. Moves between sites, of the spectators too, are taken to be faster than the step.", "known_errors": ["Against 15 barriers of small molecules on Ru, Rh, Ir and NiAl, derived from measurements (three are those of functionals that match molecular beams, one of them RPBE), the mean absolute error was 0.41 eV (46% of the mean size) in rev-vdW-DF2, 0.50 (55%) in r²SCAN+rVV10, 0.35 (39%) in optB88-vdW and 0.16 (18%) in RPBE. On average rev-vdW-DF2 put the 7 from the gas 0.56 eV (77%) too low, the 5 splittings on the surface 0.29 eV (31%) too low and the 3 recombinations 0.28 eV (22%) too high. In rev-vdW-DF2, 29 differences between them of over 0.2 eV (0.87 on average) were 58% off, and 86% had the right sign. So rev-vdW-DF2 missed our pass mark (0.2 eV and 25%, with differences under 50% off and 85% right in sign). RPBE met it. Trends between faces are barely tested. No measured case had a halogen, a precursor or a large ligand, or was on Mo or a silicide.", "That check is of clean faces. Among spectators only two values were checked, water's binding among O on Ru and CO's barrier to burning among O on Rh (with 0.44 of a layer, against the measured 0.5), and the mean absolute error was 0.18 eV (20% of the mean size) in rev-vdW-DF2, 0.33 (37%) in r²SCAN+rVV10, 0.18 (21%) in optB88-vdW and 0.27 (30%) in RPBE. These are too few for a pass.", "A lower arrangement may exist. A fragment that is no step's reactant has seldom had such a start.", "Of 161 random states and tops on covered faces, a search twice as long from another seed found one lower by over 0.1 eV for 29 (18%), by 1.12 eV at most, and only a higher one for 25. It found one for 1 of the 2 that had none.", "In 14 random cases with no spin in the narrower cells, VASP's r²SCAN+rVV10 gave the saddles' heights over their two ends within 0.008 eV of this program's on average (1.0% of their mean size), and 0.04 eV at worst."], "outcome": "The top is a saddle that was converged on DFT's forces, with a negative curvature along its mode. DFT relaxations from its two sides gave the structures before and after it. Those could stop at 0.05 eV/Å, so either may be a shelf and no true minimum.", "top_above_the_reactants_eV": {"covered": {"rev-vdW-DF2": 0.21, "r²SCAN+rVV10": 0.21, "optB88-vdW": 0.27, "RPBE": 0.44, "range": "0.23 eV, 81% of their mean size (0.06 eV without RPBE)"}, "clean": {"rev-vdW-DF2": 0.06, "r²SCAN+rVV10": 0.06, "optB88-vdW": 0.05, "RPBE": 0.01}}, "top_above_the_free_molecule_eV": {"covered": {"rev-vdW-DF2": -0.11, "r²SCAN+rVV10": -0.12, "optB88-vdW": -0.08, "RPBE": 0.48, "range": "0.60 eV, 304% of their mean size (0.04 eV without RPBE)", "signs": "differ, but only by RPBE's"}, "clean": {"rev-vdW-DF2": -0.23, "r²SCAN+rVV10": -0.26, "optB88-vdW": -0.25, "RPBE": 0.13}}, "top_above_the_products_eV": {"covered": {"rev-vdW-DF2": 1.91, "r²SCAN+rVV10": 2.04, "optB88-vdW": 2.05, "RPBE": 2.15, "range": "0.24 eV, 12% of their mean size (0.14 eV without RPBE)"}, "clean": {"rev-vdW-DF2": 0.92, "r²SCAN+rVV10": 0.96, "optB88-vdW": 0.88, "RPBE": 0.74}}, "reaction_energy_eV": {"covered": {"rev-vdW-DF2": -1.7, "r²SCAN+rVV10": -1.83, "optB88-vdW": -1.78, "RPBE": -1.72, "range": "0.13 eV, 7% of their mean size (0.13 eV without RPBE)", "signs": "agree"}, "clean": {"rev-vdW-DF2": -0.87, "r²SCAN+rVV10": -0.9, "optB88-vdW": -0.83, "RPBE": -0.72}}, "rise_of_the_top_from_the_clean_face_eV": {"rev-vdW-DF2": 0.13, "r²SCAN+rVV10": 0.15, "optB88-vdW": 0.17, "RPBE": 0.35, "range": "0.22 eV, 110% of their mean size (0.04 eV without RPBE)", "signs": "agree"}, "rates": {"about": "By transition-state theory, at kT/h over the highest in free energy of the top and the two sides, with no tunnelling, diffusion or count of equivalent paths. Where two fragments meet, a constant is per site, and is to be multiplied by both coverages. The adsorbate's atoms vibrate harmonically on a rigid slab, with imaginary modes and those under 50 cm⁻¹ raised to that, which understates the entropy of what is loosely bound. They leave out the layer's own vibrations and the entropy of its arrangements.", "°C": [200, 300, 400], "forward": {"rev-vdW-DF2_zero_point_change_to_the_top_eV": -0.12, "rev-vdW-DF2_prefactor_over_the_top_at_300_°C_per_s": "1.3e+12", "log10_rate_constant_per_s": {"rev-vdW-DF2": [11.1, 11.3, 11.5], "r²SCAN+rVV10": [11.1, 11.3, 11.4], "optB88-vdW": [10.5, 10.8, 11.0], "RPBE": [8.7, 9.3, 9.7], "range": [2.4, 2.0, 1.8], "range_without_RPBE": [0.6, 0.5, 0.5]}}, "backward": {"rev-vdW-DF2_zero_point_change_to_the_top_eV": -0.13, "rev-vdW-DF2_prefactor_over_the_top_at_300_°C_per_s": "1.4e+13", "log10_rate_constant_per_s": {"rev-vdW-DF2": [-5.8, -2.4, 0.0], "r²SCAN+rVV10": [-7.2, -3.6, -1.0], "optB88-vdW": [-7.4, -3.7, -1.1], "RPBE": [-8.4, -4.6, -1.9], "range": [2.6, 2.2, 1.9], "range_without_RPBE": [1.6, 1.3, 1.1]}}, "from_the_gas": {"about": "Of an ideal gas that is trapped at every collision, and then either leaves or takes this step, on 15 sites a nm². It assumes a free way to where the path begins, which may be a ready hole in the layer, so the real chance may be orders of magnitude lower.", "collisions_per_site_and_s_at_10_Pa": [13000.0, 12000.0, 11000.0], "log10_chance_per_collision_if_the_way_in_is_free": {"rev-vdW-DF2": [-0.5, -0.7, -0.8], "r²SCAN+rVV10": [-0.4, -0.6, -0.7], "optB88-vdW": [-0.7, -0.9, -1.0], "RPBE": [-6.6, -5.7, -5.1], "range": [6.2, 5.1, 4.4], "range_without_RPBE": [0.3, 0.3, 0.3]}}}, "in_rev-vdW-DF2": {"apart": {"HCl*": "it lies clear of the slab", "Cl*": "Cl to 1 Si", "H*": "H to 1 Si"}, "along_the_path": {"before": {"eV_against_the_top_on_the_structures_mesh": -0.17, "parting_Cl1–H2_Å": 1.32, "bonded": "no bond to the slab"}, "top": {"eV_against_the_top_on_the_structures_mesh": 0.0, "parting_Cl1–H2_Å": 1.56, "bonded": "Cl to 1 Si"}, "after": {"eV_against_the_top_on_the_structures_mesh": -1.15, "parting_Cl1–H2_Å": 3.27, "bonded": "Cl to 1 Si; H to 2 Mo"}}, "at_the_top": {"bonds_to_the_slab_Å": {"Cl1–Si(s)": [2.52]}, "own_bonds_Å": {"Cl1–H2": 1.56}, "bader_charge_e": -0.33, "bader_charges_e": {"Cl1": -0.46, "H2": 0.13}, "work_function_eV": {"the_layer_alone": 4.73, "with_it": 4.81}, "wavenumbers_cm-1": "758i 62 124 222 521 631", "to_the_nearest_spectators_Å": ["H2–C(l) 2.92", "Cl1–C(l) 3.11", "Cl1–C(l) 3.67"], "structure_Å": "Cl1 0.00 0.00 0.97; H2 0.38 0.49 -0.47; Si(s) -2.01 -1.16 -0.03; C(l) 2.44 2.56 -0.36; C(l) -1.39 -0.48 -1.78; C(l) -1.79 -2.95 -0.30"}}, "notes": ["On the clean face, the saddle's mode hardly changes the reacting Cl–H distance, so it's mainly another motion, such as a turn, a slide or an approach to the slab."], "doubts": ["The barrier to getting through the layer from the gas has no estimate here, and may be what limits this step."], "notes_on_the_results": {"doubts": ["HCl*, with the layer, moves an atom of the slab by about 1.58 Å, so it doesn't simply lie on the face as that was cut.", "Cl*, with the layer, moves an atom of the slab by about 1.6 Å, so it doesn't simply lie on the face as that was cut.", "H*, with the layer, moves an atom of the slab by about 1.59 Å, so it doesn't simply lie on the face as that was cut.", "The top, with the layer, moves an atom of the slab by about 1.6 Å, so it doesn't simply lie on the face as that was cut."]}, "run_times": ["a search for a fragment's layers with the learned potential PET-MAD (92 atoms): 2,992 s on 16 vCPUs (AMD EPYC).", "anneals by molecular dynamics, and relaxations with a learned potential, and not DFT (84 atoms): 124 s on one shared H100.", "relaxations with a learned potential, and not DFT (84 atoms): 2 s on one shared H100.", "rev-vdW-DF2 relaxation of a slab in our DFT code, 4 runs (84 atoms): 95 to 134 s each on 16 vCPUs (AMD EPYC).", "rev-vdW-DF2 single point on a slab in our DFT code, with a search for lower electronic states, 4 runs (84 to 86 atoms): 28 to 351 s each on 16 vCPUs (AMD EPYC).", "a search for a fragment's poses with the learned potential PET-MAD (74 atoms): 133 s on 16 vCPUs (AMD EPYC).", "a search for a step's saddles with the learned potential PET-MAD, 2 runs (74 to 86 atoms): 1,047 to 1,542 s each on 16 vCPUs (AMD EPYC).", "a search for a fragment's poses among spectators with the learned potential PET-MAD (86 atoms): 999 s on 16 vCPUs (Intel Xeon).", "rev-vdW-DF2 search for a saddle and its ends in our DFT code, with the learned potential PET-MAD choosing the steps (86 atoms): 672 s on 16 vCPUs (AMD EPYC).", "r²SCAN+rVV10 single point on a slab in our DFT code, with a search for lower electronic states, 2 runs (84 to 86 atoms): 156 to 168 s each on 16 vCPUs (AMD EPYC).", "optB88-vdW single point on a slab in our DFT code, with a search for lower electronic states, 2 runs (84 to 86 atoms): 50 to 71 s each on 16 vCPUs (AMD EPYC).", "RPBE single point on a slab in our DFT code, with a search for lower electronic states, 2 runs (84 to 86 atoms): 152 to 187 s each on 16 vCPUs (Intel Xeon).", "rev-vdW-DF2 force constants of an adsorbate by finite differences in our DFT code (86 atoms): 182 s on 16 vCPUs (AMD EPYC)."]}